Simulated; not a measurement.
{"formula": "CrMnPd14", "space_group": "P4/mmm", "property": "magnetic ground state among collinear orders", "method": {"name": "r²SCAN", "program": "dft", "known_error": "On metals of V to Ni other than oxides and halides in our tests, it told rightly whether a magnet has a net moment or is an antiferromagnet in 82 of 96, made strong magnets' net moments 14% too large on average, and gave moments to 13 of 22 that have no magnetic order. Its competing phases and elements may have used any of our builds. Put on one zero, their energies agreed within 0.13 meV per atom in nine of ten, but about one magnetic run in fifty ended in another state."}, "notes": ["The moments are spins alone, and a site's is that within a sphere whose radius is about 0.4 of its atom's shortest bond.", "A label such as Pd2 counts that element's sites, in the structure's order.", "Moments that are too large can reverse the polarisation's sign, as they do in iron.", "r²SCAN puts the magnetic metals Cr, Fe and Co too low in energy beside many of their compounds, so one that has been made can seem unstable, most of all where that element is among its competing phases.", "In our tests r²SCAN made most magnetic metals' net moments too large, a few by over half. A weak moment can be several times too large, and even a large one may not be real."], "caution": "Some of these results are doubtful; see the notes after them.", "structure": {"cell": {"a": 5.512, "c": 7.823}, "sites": [["Cr", "1a", 0, 0, 0], ["Mn", "1c", 0.5, 0.5, 0], ["Pd", "1b", 0, 0, 0.5], ["Pd", "1d", 0.5, 0.5, 0.5], ["Pd", "2e", 0, 0.5, 0.5], ["Pd", "2f", 0, 0.5, 0], ["Pd", "8r", 0.2495, 0.2495, 0.2453]], "relaxed_in": "r²SCAN", "starting_structure": "a calculated one from the Alexandria database"}, "values": {"magnetic_order": "ferrimagnetic", "kind_of_order_is_decided_in_this_method": true, "net_moment_μB_per_formula_unit": 3.77, "magnetisation_T": 0.18, "site_moments_μB": {"Cr": -3.3, "Mn": 4.16, "Pd2": 0.31, "Pd3": 0.27, "Pd4": 0.24, "Pd5": 0.24}, "spin_polarisation_at_fermi_level_percent": -46, "list_of_orders": [{"order": "the ground state's order (spins opposed in all of the Cr–Mn pairs at 3.90 Å, none of the Cr–Cr pairs at 5.52 Å and none at 7.80 Å)", "energy_meV_per_magnetic_atom": -88}, {"order": "spins opposed in all of the Cr–Mn pairs at 3.90 Å, none of the Cr–Cr pairs at 5.52 Å and all at 7.80 Å", "energy_meV_per_magnetic_atom": -64}, {"order": "spins opposed in half of the Cr–Mn pairs at 3.90 Å, none of the Cr–Cr pairs at 5.52 Å and none at 7.80 Å", "energy_meV_per_magnetic_atom": -44}, {"order": "parallel spins", "energy_meV_per_magnetic_atom": 0}]}, "ground_state": {"method": "r²SCAN", "program": "dft", "energy_above_hull_meV_per_atom": 2}, "notes_on_the_results": {"notes": ["By their coarse meshes of k-points, the list's energies can be several meV off.", "The polarisation is averaged over about 0.1 eV, and is negative since it favours the minority spin.", "Spins are opposed in all of the Cr–Mn pairs at 3.90 Å and in none of the Cr–Cr pairs at 5.51 Å.", "This is the lowest state found from nine collinear starts. The list's distances and energies, per Cr or Mn atom, are from rougher runs with fewer k-points, on the structure relaxed from parallel spins. With the two compared states relaxed and with the full k-points, this state lies 92 meV per Cr or Mn atom below parallel spins. The list leaves out further states, from −34 up."]}}